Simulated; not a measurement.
{"formula": "Rb2SmHoSe4", "space_group": "P2/m", "property": "electric field gradients and quadrupole couplings", "method": {"name": "r²SCAN+rVV10", "program": "our DFT code", "known_error": "In our tests on 74 crystals, 83 quadrupole couplings of various elements lay typically 10% from the measured ones, and within 25% four times in five, though small ones can be far off."}, "notes": ["The gradients are for atoms at rest. Vzz is the tensor's principal value of largest size. A coupling is the size of eQVzz/h, for the isotope's tabulated quadrupole moment Q (Stone, IAEA, INDC(NDS)-0833, 2021). A site's number counts its element's sites in the structure's order.", "Any hyperfine field from the 4f moments of Sm and Ho is left out.", "The remaining notes are on the crystal's structure and ground state.", "Sm and Ho are calculated as trivalent, with their 4f electrons held in the core, so those moments and levels are left out. Their PAW files are pslibrary's, regenerated with an added f projector that was set by agreement with VASP.", "Sm's empty 4f level may really lie below the conduction band, and narrow the gap.", "The gap in r²SCAN+rVV10 is usually too narrow, unless a real 4f level lies inside it."], "values": {"sites": {"Rb1": {"Vzz_1e21_V_per_m2": -5.08, "asymmetry": 0.06, "Vzz_axis": "at 45° to its shortest bond (to Se)", "isotope": "87Rb", "quadrupole_coupling_size_MHz": 16.4, "highest_NQR_line_MHz": 8.21}, "Rb2": {"Vzz_1e21_V_per_m2": -5.52, "asymmetry": 0.06, "Vzz_axis": "at 44° to its shortest bond (to Se)", "isotope": "87Rb", "quadrupole_coupling_size_MHz": 17.8, "highest_NQR_line_MHz": 8.91}, "Sm": {"Vzz_1e21_V_per_m2": null}, "Ho": {"Vzz_1e21_V_per_m2": null}, "Se1": {"Vzz_1e21_V_per_m2": 1.28, "asymmetry": 0.6}, "Se2": {"Vzz_1e21_V_per_m2": -1.36, "asymmetry": 0.76}}}, "structure": {"cell": {"a": 7.316, "b": 4.223, "c": 8.267, "beta": 107.14}, "sites": [["Rb", "1a", 0, 0, 0], ["Rb", "1e", 0.5, 0.5, 0], ["Sm", "1f", 0, 0.5, 0.5], ["Ho", "1g", 0.5, 0, 0.5], ["Se", "2m", 0.2391, 0, 0.7], ["Se", "2n", 0.273, 0.5, 0.3025]], "relaxed_in": "r²SCAN+rVV10", "starting_structure": "a calculated one from the Alexandria database"}, "ground_state": {"method": "r²SCAN+rVV10", "program": "our DFT code", "energy_above_hull_meV_per_atom": 3, "magnetic_order_without_4f_moments": "none"}, "notes_on_the_results": {"notes": ["In 10²¹ V/m², Vzz comes out as +3.17 (asymmetry 0.32) at Sm and +2.51 (asymmetry 0.21) at Ho. That isn't given as a value, since the 4f electrons are frozen as a round shell, which leaves out their own gradient."]}, "run_times": {"this_property": ["Our DFT code, r²SCAN+rVV10 single point with electric field gradients (8 atoms, 168 k-points): 32 s on 4 vCPUs (Intel Xeon)."]}}